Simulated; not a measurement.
{"formula": "Sc3AgN", "space_group": "I4/mcm", "property": "optical response and colour of a metal", "method": {"name": "r²SCAN", "program": "dft", "known_error": "In our tests on 21 metals, its reflectance near 633 nm missed the measured one by 4 percentage points in the median, but by 19 to 28 in copper, TiN and AuAl₂, and in an earlier test by 38 in VN."}, "notes": ["The spectrum is that of independent particles, without local fields or spin–orbit coupling. The free electrons' damping isn't calculated, but taken as 0.1 eV. The transitions between bands are smeared by 0.1 eV, and their lifetimes, which would smooth peaks and dips, are left out.", "A reflectance is a flat surface's at normal incidence, and the colour is that of its mirror reflection in daylight. They and ε are means over polarisations. The film is free-standing and has that mean ε, and the sunlight is AM1.5G. The sphere is far smaller than the wavelength, and a value for a range is a mean over photon energy. The dip is the lowest clear local minimum from 390 to 750 nm, and its place is only rough.", "r²SCAN puts the filled d bands of Ag too high, so any transitions from them begin too low, in a true metal by some tenths of an eV.", "The lowest plasmon is taken as the first energy at which ε₁ rises through zero with an ε₂ under 2, or under 5 if that zero is sharp. The strongest peak of energy loss can lie far higher."], "values": {"unscreened_plasma_energy_of_free_electrons_eV": 2.66, "least_unscreened_plasma_energy_over_polarisations_eV": 2.49, "polarisation_of_plasmon_and_onset": "along c", "lowest_plasmon_eV": 6.14, "interband_onset_eV": null, "reflectance_percent": {"450 nm": 39, "550 nm": 42, "633 nm": 40, "650 nm": 40}, "permittivity_at_633_nm": {"ε1": 7.1, "ε2": 12}, "dip_in_reflectance": {"wavelength_nm": 700, "reflectance_percent": 37}, "interband_ε2": {"0.5 eV": 18, "0.75 eV": 11, "1 eV": 17, "1.25 eV": 14, "1.5 eV": 14, "2 eV": 13, "3 eV": 9.7, "5 eV": 7.2}, "colour_CIELAB": {"L*": 71, "a*": -1, "b*": 3, "C*": 3}, "sunlight_absorbed_by_an_opaque_piece_percent": 57, "daylight_through_a_10_nm_film_percent": 34, "width_of_hyperbolic_range_eV": 0.0, "absorption_of_a_small_sphere_in_water_um2_per_um3": {"400 to 700 nm": 16, "700 to 1350 nm": 7.3}, "mean_interband_ε2_from_800_to_2500_nm": 14}, "structure": {"cell": {"a": 6.201, "c": 8.92}, "sites": [["Sc", "4a", 0, 0, 0.25], ["Sc", "8h", 0.2033, 0.7033, 0], ["Ag", "4b", 0, 0.5, 0.25], ["N", "4c", 0, 0, 0]], "relaxed_in": "r²SCAN", "starting_structure": "a calculated one from the Open Quantum Materials Database"}, "ground_state": {"method": "r²SCAN", "program": "dft", "energy_above_hull_meV_per_atom": 0, "magnetic_order": "none"}, "notes_on_the_results": {"notes": ["The free electrons' plasma energy is 2.66 eV (2.5 across c and 3.0 along c). The plasmon is given for light polarised along c, where the crystal conducts best. That polarisation's ε₁ first rises through zero at 0.74 eV, but with an ε₂ of 12 that is too damped to count as a plasmon. The lowest zero that is sharp, or has little loss, is the plasmon at 6.14 eV. By axis, the lowest plasmons are: none under 8 eV (a zero at 0.66 eV is too damped) across c and 6.14 eV (a zero at 0.74 eV is too damped) along c.", "Up to 8 eV, the mean ε₂ of the transitions between bands has local peaks of 17 at 1.0 eV and 7.6 at 5.9 eV. For light polarised along c, the ε₂ of the transitions between bands is already over 1 at 0.3 eV, the lowest energy that is looked at, so no onset is given. A clear window, in which it stays under 1 just above the plasmon, is looked for only where the plasmon lies under 5 eV.", "Between 0.5 and 5 eV, a small sphere of it in water absorbs with its most prominent peak at 4.12 eV, where its cross-section for each volume is 49 μm² per μm³ and ε is 0.10 + 6.4i for the polarisation that absorbs most. The sphere's plasmon needs ε₁ near −3.5 and a small ε₂.", "From 5.24 eV to 5.97 eV, ε₁ is negative for one polarisation and positive for another, and that is the widest of several such stretches. But to count as hyperbolic it has to be larger in size than ε₂ in both, and no such range is 0.05 eV wide. Within that stretch it comes nearest at 5.86 eV, where ε is 1.5 + 8.1i across c and −1.3 + 6.4i along c.", "The remaining notes are on the crystal's structure and ground state.", "The crystal's relaxation began in space group C2/c with 10 atoms in the primitive cell, and ended within 0.03 Å of the higher symmetry of space group I4/mcm."]}, "run_times": {"this_property": ["r²SCAN single point with independent-particle optics (10 atoms, 7×7×7 k-mesh, 81 empty bands, k·p interpolation between the k-points): 36 min on 16 vCPUs (AMD EPYC)."]}}